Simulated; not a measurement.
{"formula": "LuAgO2", "space_group": "R-3m", "property": "band gap", "method": {"name": "HSE06, without phonons or spin–orbit coupling, but for the values that name the coupling", "program": "dft", "known_error": "In our tests on 80 compounds of Cu or Ag, HSE06 missed the measured gap by 0.35 eV on average, and was usually too narrow."}, "notes": ["Coordinates of k are in the reciprocal axes of the conventional cell."], "structure": {"cell": {"a": 3.4, "c": 18.7}, "sites": [["Ag", "3a", 0, 0, 0], ["Lu", "3b", 0, 0, 0.5], ["O", "6c", 0, 0, 0.1106]], "relaxed_in": "r²SCAN", "starting_structure": "a calculated one from the Materials Project"}, "values": {"band_gap_eV": 3.5, "gap_type": "indirect", "valence_top_at": "zone-boundary point k = (0.5, 0, 0.5)", "conduction_bottom_at": "Γ", "least_direct_gap_eV": 4.37, "least_direct_gap_at": "zone-boundary point k = (0.5, 0, 0.5)", "band_gap_with_spin_orbit_eV": 3.44}, "ground_state": {"method": "r²SCAN", "program": "dft", "energy_above_hull_meV_per_atom": 0, "band_gap_eV": 2.48, "magnetic_order": "none"}, "notes_on_the_results": {"notes": ["The gap with spin–orbit coupling is HSE06's, less the 0.06 eV that the coupling takes from the gap in r²SCAN on this structure."]}, "run_times": {"this_property": ["HSE06 single point with band energies (4 atoms, 196 k-points, bands at 4 k-points): 10 s on 16 vCPUs (AMD EPYC).", "r²SCAN+SOC single point with band energies (4 atoms, 196 k-points, with a search for the band edges over many further k-points): 12 s on 4 vCPUs (AMD EPYC).", "Together these used 3.5 vCPU-minutes.", "Of these, the runs added for a study of the band edges with spin–orbit coupling (methods run: r²SCAN+SOC) used 48 vCPU-seconds.", "A calculation may also rest on runs that weren't added for it."]}}